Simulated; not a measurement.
{"formula": "ScHf3Zr6", "space_group": "C2/m", "property": "orbital make-up of the electronic states", "method": {"name": "r²SCAN, with Löwdin's projections of the states", "program": "our DFT code", "known_error": "In our tests on 61 crystals, our DFT code and VASP agreed within 0.05 eV on a centre and 1 point on a share nine times in ten, but another choice of orbitals often changes a share by 10 to 60% of itself, and typically moves a centre by 0.1 eV, or by 0.3 for an early metal's d and 0.7 for a metal's p."}, "notes": ["Our DFT code projects the states on free atoms' orbitals, made orthogonal by Löwdin's method, and our own script averages over energy, so counts and shares are approximate.", "A shell's centre is the mean energy of the middle 80% of its filled states, over all its element's atoms, and its marks are the means around their 10% and 90% points. Its count includes its share of the bonds, so a formally empty shell has one too.", "Energies are from the Fermi level, and states are counted down to −17 eV. A shell may have gaps between its marks, so its centre is a mean and needn't be a level. Weight in a distant band can pull a mark far out, and the centre too.", "Densities of states are of both spins, and are converged to about 5%, except beside narrow peaks and in dips. Those at the Fermi level are averaged over about 0.1 eV, so beside a steep edge they take in its tail.", "The rest of the states lies in shells that aren't named, such as most elements' outer s, or in no orbital, as between the atoms. Most metals' empty p shells aren't projected on, so their neighbours' counts and shares take in part of that weight.", "The d shell of Sc is wide enough to take in part of the neighbours' states, so its weight in the filled states and at the Fermi level can be too high.", "These states are calculated without spin–orbit coupling, which would split Hf 5d."], "values": {"filled_shells": {"Sc 3d": {"electrons_per_atom": 1.7, "centre_eV": -1.15, "lower_mark_eV": -2.6, "upper_mark_eV": -0.3}, "Hf 5d": {"electrons_per_atom": 3.1, "centre_eV": -1.44, "lower_mark_eV": -2.8, "upper_mark_eV": -0.3}, "Zr 4d": {"electrons_per_atom": 3.1, "centre_eV": -1.42, "lower_mark_eV": -2.8, "upper_mark_eV": -0.3}}, "states_at_the_fermi_level_per_eV_per_atom": 0.91, "mean_states_per_eV_per_atom_in_ranges_from_the_fermi_level": {"−1.5 to 0 eV": 1.19, "−0.3 to 0 eV": 0.98, "0 to 0.3 eV": 0.96, "0 to 1.5 eV": 1.26}, "shares_at_the_fermi_level_percent": {"Zr 4d": 53, "Hf 5d": 28, "Sc 3d": 5, "the rest": 13}, "states_at_the_fermi_level_per_eV_per_atom_of_its_element": {"Sc 3d": 0.49, "Hf 5d": 0.85, "Zr 4d": 0.81}}, "structure": {"cell": {"a": 30.912, "b": 3.146, "c": 10.025, "beta": 108.86}, "sites": [["Sc", "4i", 0.073, 0, 0.2099], ["Hf", "4i", 0.3259, 0, 0.7091], ["Hf", "4i", 0.3289, 0, 0.1932], ["Hf", "4i", 0.4766, 0, 0.6029], ["Zr", "4i", 0.0722, 0, 0.6872], ["Zr", "4i", 0.1245, 0, 0.9973], ["Zr", "4i", 0.2213, 0, 0.5913], ["Zr", "4i", 0.2248, 0, 0.0991], ["Zr", "4i", 0.3748, 0, 0.4975], ["Zr", "4i", 0.4714, 0, 0.0963]], "relaxed_in": "r²SCAN", "starting_structure": "a calculated one from the Alexandria database"}, "ground_state": {"method": "r²SCAN", "program": "our DFT code", "energy_above_hull_meV_per_atom": 72, "magnetic_order": "none"}, "notes_on_the_results": {"notes": ["Within 1.5 eV of the Fermi level the density of states, per eV and atom and averaged over about 0.1 eV, is highest (1.57) at the upper end of that range. Within 1.5 eV of the Fermi level it is lowest (0.91) at the Fermi level."]}, "run_times": {"this_property": ["Our DFT code, r²SCAN single point with density of states (20 atoms, 484 k-points, 3,087-point k-mesh for the density of states): 12 min on 16 vCPUs (Intel Xeon)."]}}